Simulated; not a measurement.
{"formula": "CaP2O6", "space_group": "Cc", "property": "elastic stiffness", "method": {"name": "r²SCAN, from the stresses under strains of about 1% with the atoms relaxed, at 0 K", "program": "dft", "known_error": "In our tests of r²SCAN on semiconductors and insulators without moments, the bulk modulus was typically 6% from the measured one (167 crystals), and the shear modulus 4%, mostly too high (57)."}, "notes": ["The constants are the independent ones, in Voigt's notation, with x along a and y in the plane of a and b.", "The first three moduli are a polycrystal's, as Hill's means of Reuss's and Voigt's bounds, and they give the sound speeds and the Debye temperature. The hydrostatic bulk modulus is a single crystal's, in the limit of zero pressure. The minimum conductivity is Cahill's estimate of what vibrations alone would carry in the same solid fully disordered, at high temperature, and isn't the crystal's.", "An elastically stable crystal can still have unstable vibrations.", "The remaining notes are on the crystal's structure and ground state.", "The gap in r²SCAN is typically 20 to 30% too narrow, by our tests."], "values": {"bulk_modulus_GPa": 65.6, "shear_modulus_GPa": 34.0, "young_modulus_GPa": 87.0, "poisson_ratio": 0.28, "elastically_stable": true, "elastic_constants_GPa": {"C11": 108, "C12": 50.0, "C13": 45.1, "C22": 136, "C23": 47.6, "C33": 84.4, "C44": 38.9, "C55": 39.0, "C66": 35.6, "C15": 6.2, "C25": 2.1, "C35": 13.4, "C46": -0.5}, "density_g_per_cm3": 2.79, "hydrostatic_bulk_modulus_GPa": 63.1, "bulk_modulus_bounds_GPa": [63.1, 68.1], "shear_modulus_bounds_GPa": [33.0, 35.0], "universal_anisotropy_index": 0.39, "bulk_over_shear_modulus": 1.93, "young_moduli_along_x_y_z_GPa": [77.9, 101, 56.1], "linear_compressibilities_along_x_y_z_per_TPa": [4.73, 2.75, 8.37], "longitudinal_sound_speed_km_per_s": 6.31, "transverse_sound_speed_km_per_s": 3.49, "mean_sound_speed_km_per_s": 3.89, "debye_temperature_K": 491, "minimum_lattice_thermal_conductivity_W_per_m_K": 1.3}, "measured": ["Measured on CaP2O6 (amorphous): Young's modulus 55.3 GPa (293 K).", "Measured on Ca(PO3)2 (tetragonal): density 2.82 g/cm³.", "Measured on Ca(PO3)2 (phase not stated): density 2.82 g/cm³ (298 K)."], "structure": {"cell": {"a": 9.571, "b": 9.497, "c": 10.398, "beta": 93.37}, "sites": [["Ca", "4a", 0, 0.008, 0], ["Ca", "4a", 0.1739, 0.3197, 0.4835], ["P", "4a", 0.1836, 0.3122, 0.9131], ["P", "4a", 0.3776, 0.0138, 0.5965], ["P", "4a", 0.4126, 0.2676, 0.7495], ["P", "4a", 0.4378, 0.2337, 0.2435], ["O", "4a", 0.0275, 0.1778, 0.3404], ["O", "4a", 0.0656, 0.3578, 0.8064], ["O", "4a", 0.1259, 0.215, 0.0074], ["O", "4a", 0.2446, 0.0808, 0.5447], ["O", "4a", 0.26, 0.4433, 0.9535], ["O", "4a", 0.2839, 0.2179, 0.8285], ["O", "4a", 0.3368, 0.1081, 0.1954], ["O", "4a", 0.3612, 0.3631, 0.6422], ["O", "4a", 0.3682, 0.3155, 0.3442], ["O", "4a", 0.4607, 0.1214, 0.6945], ["O", "4a", 0.4809, 0.0404, 0.0087], ["O", "4a", 0.4937, 0.311, 0.1324]], "relaxed_in": "r²SCAN", "starting_structure": "a measured one from the Crystallography Open Database"}, "ground_state": {"method": "r²SCAN", "program": "dft", "energy_above_hull_meV_per_atom": 0, "magnetic_order": "none"}, "run_times": {"this_property": ["r²SCAN relaxation in a fixed cell for the elastic constants (36 atoms, 36 k-points, 6 steps): 4 s on one H100 GPU.", "r²SCAN relaxation in a fixed cell for the elastic constants, 7 runs (36 atoms, 36 k-points): from 32 s (4 steps) to 83 s (7 steps) on 16 vCPUs, summing to 6.7 min.", "r²SCAN relaxation in a fixed cell for the elastic constants (36 atoms, 36 k-points, 6 steps): 97 s on 4 vCPUs (Intel Xeon 6975P-C).", "Together these used 1.9 vCPU-hours and 4 s of an H100."]}}